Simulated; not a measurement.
{"step": "cyclo[CH(O)CHCHCHCH]* → (Cp)* + O*", "abbreviations": {"Cp": "cyclopentadienyl, C5H5"}, "face": "W(110)", "about": "Part of a network of reactions for the thermal atomic layer deposition of W on itself. The slab was cut from the crystal at rev-vdW-DF2's lattice (a = 3.172 Å), and is 6.7 Å thick, with its lowest 50% of atoms held. In rev-vdW-DF2's tests of this slab with Cl, CO and an adatom, a finer k-mesh than the energies' moved an energy of adsorption by up to 0.04 eV (2.1%), a wider cell (where the site was the same) by 0.010 eV (0.5%), and more held layers by 0.02 eV (0.8%), where the percentages are of those energies' mean size.", "method": "Plane-wave PAW DFT in our DFT code. rev-vdW-DF2 made the structures and vibrations, from starts that learned potentials proposed, and r²SCAN+rVV10, optB88-vdW and RPBE are single points on those structures. optB88-vdW is close kin to rev-vdW-DF2, so their agreement shows little, and RPBE has no dispersion, so it binds large fragments too weakly. A star marks what is adsorbed. Each fragment is alone in its cell on a clean face, where a film that grows is crowded and rough. Energies are electronic, with no zero-point energy unless they say so. The slab is W64, with its lowest 32 atoms held, in a cell of 1.14 nm² by 22.5 Å, with a dipole correction. Its k-mesh is 3×3 for structures and 3×3 for energies, which are extrapolated from a Gaussian smearing of 0.2 eV. Each energy had a search for lower electronic states. rev-vdW-DF2's also tested for a magnet, and the other methods have spin only where it found one. Wavenumbers are with the slab held still, so by the reduced mass the stretch of a bond to one of its atoms is too low, by up to about half where that atom is much the lighter. Reactants and products are each at their lowest found, and apart, from runs that aren't among those timed here. Atoms count as bonded within 1.22 times the sum of their covalent radii plus 0.1 Å, and hollows of different stacking aren't told apart.", "search": "The learned potential PET-MAD began 18 scans and 40 guesses with the bonds half made, and refined the lowest, which it also tried at 24 other places. Another learned potential climbed from 32 copies of the lowest tops. DFT tried 4 of the lowest paths, and a lower one may exist. Moves between sites and conformers are taken to be faster than the step. One calculator jumped between all these structures, which is the likely cause of any warning on its trajectory's energy.", "known_errors": ["Against 15 barriers of small molecules on Ru, Rh, Ir and NiAl, derived from measurements (three are those of functionals that match molecular beams, one of them RPBE), the mean absolute error was 0.41 eV (46% of the mean size) in rev-vdW-DF2, 0.50 (55%) in r²SCAN+rVV10, 0.35 (39%) in optB88-vdW and 0.16 (18%) in RPBE. On average rev-vdW-DF2 put the 7 from the gas 0.56 eV (77%) too low, the 5 splittings on the surface 0.29 eV (31%) too low and the 3 recombinations 0.28 eV (22%) too high. In rev-vdW-DF2, 29 differences between them of over 0.2 eV (0.87 on average) were 58% off, and 86% had the right sign. So rev-vdW-DF2 missed our pass mark (0.2 eV and 25%, with differences under 50% off and 85% right in sign). RPBE met it. Trends between faces are barely tested. No measured case had a halogen, a precursor or a large ligand, or was on Mo or a silicide.", "A random 162 steps were searched again on PET-MAD alone, about three times as hard and from another seed. In rev-vdW-DF2 its top was over 0.1 eV lower (about 14% of a typical barrier) in 24, and that much higher in 11. Only 10 of the lower ones were converged saddles that lead to the products, and those were at most 0.5 eV lower.", "As a test of the program alone, VASP made r²SCAN+rVV10 single points on the same structures for 1099 steps of smaller fragments without spin. Its barriers differed from our DFT code's by a mean 0.004 eV (0.6% of their mean size), and by at most 0.03."], "outcome": "The top is a saddle that was converged on DFT's forces, with a negative curvature along its mode. DFT relaxations from its two sides gave the structures before and after it. Those could stop at 0.05 eV/Å, so either may be a shelf and no true minimum.", "top_above_the_reactants_eV": {"rev-vdW-DF2": 0.25, "r²SCAN+rVV10": 0.28, "optB88-vdW": 0.22, "RPBE": 0.27, "range": "0.06 eV, 24% of their mean size (0.06 eV without RPBE)"}, "reaction_energy_eV": {"rev-vdW-DF2": -1.51, "r²SCAN+rVV10": -1.64, "optB88-vdW": -1.49, "RPBE": -1.52, "range": "0.15 eV, 10% of their mean size (0.15 eV without RPBE)", "signs": "agree"}, "rates": {"about": "By transition-state theory, at kT/h over the highest in free energy of the top and the two sides, with no tunnelling, diffusion or count of equivalent paths. Where two fragments meet, a constant is per site, and is to be multiplied by both coverages. The adsorbate's atoms vibrate harmonically on a rigid slab, with imaginary modes and those under 50 cm⁻¹ raised to that, which understates the entropy of what is loosely bound.", "°C": [200, 300, 400], "forward": {"rev-vdW-DF2_zero_point_change_to_the_top_eV": -0.06, "rev-vdW-DF2_prefactor_over_the_top_at_300_°C_per_s": "1.6e+13", "log10_rate_constant_per_s": {"rev-vdW-DF2": [11.0, 11.5, 11.8], "r²SCAN+rVV10": [10.8, 11.2, 11.6], "optB88-vdW": [11.4, 11.8, 12.0], "RPBE": [10.8, 11.3, 11.7], "range": [0.6, 0.6, 0.4], "range_without_RPBE": [0.6, 0.6, 0.4]}}, "backward": {"rev-vdW-DF2_zero_point_change_to_the_top_eV": -0.01, "rev-vdW-DF2_prefactor_over_the_top_at_300_°C_per_s": "4.8e+12", "log10_rate_constant_per_s": {"rev-vdW-DF2": [-6.0, -2.7, -0.4], "r²SCAN+rVV10": [-7.7, -4.1, -1.6], "optB88-vdW": [-5.4, -2.3, 0.0], "RPBE": [-6.3, -3.0, -0.6], "range": [2.3, 1.8, 1.6], "range_without_RPBE": [2.3, 1.8, 1.6]}}}, "in_rev-vdW-DF2": {"apart": {"cyclo[CH(O)CHCHCHCH]*": "O to 2 W; C to 2 W; C to 1 W (×2); C to 3 W", "(Cp)*": "C to 1 W; C to 2 W (×4)", "O*": "O to 3 W"}, "along_the_path": {"before": {"eV_against_the_top_on_the_structures_mesh": -0.26, "parting_O1–C2_Å": 1.47, "bonded": "O to 2 W; C to 2 W; C to 1 W (×2); C to 3 W"}, "top": {"eV_against_the_top_on_the_structures_mesh": 0.0, "parting_O1–C2_Å": 1.74, "bonded": "O to 2 W; C to 1 W (×3); C to 2 W"}, "after": {"eV_against_the_top_on_the_structures_mesh": -1.71, "parting_O1–C2_Å": 2.75, "bonded": "O to 3 W; C to 2 W (×4); C to 1 W"}}, "at_the_top": {"bonds_to_the_slab_Å": {"O1–W(s)": [2.01, 2.1], "C4–W(s)": [2.25], "C6–W(s)": [2.31], "C8–W(s)": [2.28, 2.4], "C10–W(s)": [2.21]}, "own_bonds_Å": {"O1–C2": 1.74, "C2–C4": 1.49, "C4–C6": 1.49, "C6–C8": 1.51, "C2–C10": 1.47, "C8–C10": 1.49}, "bader_charge_e": -1.74, "bader_charges_e": {"O1": -1.03, "C2": 0.19, "C4": -0.25, "C6": -0.29, "C8": -0.35, "C10": -0.23}, "work_function_eV": {"clean": 5.02, "with_it": 4.3}, "d_band_centre_of_the_bonded_atoms_when_clean_eV": 0.0, "largest_move_of_a_slab_atom_Å": 0.21, "wavenumbers_cm-1": "355i 102 148 180 298 331 346 420 488 498 592 684 703 726 768 855 882 896 907 925 1010 1029 1130 1173 1179 1217 1282 1294 2866 2961 3027 3068 3087", "structure_Å": "O1 0.00 0.00 1.48; C2 0.42 -1.28 2.59; H3 0.29 -0.66 3.48; C4 1.79 -1.77 2.25; H5 2.63 -1.34 2.79; C6 1.74 -3.24 2.02; H7 2.38 -3.91 2.63; C8 0.27 -3.56 1.92; H9 -0.08 -4.53 2.34; C10 -0.53 -2.37 2.32; H11 -1.42 -2.48 2.94; W(s) -1.48 0.48 0.07; W(s) 1.33 0.48 0.06; W(s) 2.28 -2.11 0.09; W(s) -0.66 -2.27 0.11; W(s) 0.33 -4.78 0.00"}}, "run_times": ["a search for a fragment's poses with the learned potential PET-MAD (75 atoms): 372 s on 16 vCPUs (AMD EPYC).", "a search for a step's saddles with the learned potential PET-MAD (75 atoms): 541 s on 16 vCPUs (Intel Xeon).", "rev-vdW-DF2 search for a saddle and its ends in our DFT code, with the learned potential PET-MAD choosing the steps, 2 runs (75 atoms): 1,908 to 3,273 s each on 16 vCPUs (Intel Xeon).", "rev-vdW-DF2 relaxation of a slab in our DFT code (64 atoms): 78 s on 16 vCPUs (Intel Xeon).", "rev-vdW-DF2 single point on a slab in our DFT code, with a search for lower electronic states, 3 runs (64 to 75 atoms): 35 to 1,347 s each on 16 vCPUs (AMD EPYC, Intel Xeon).", "r²SCAN+rVV10 single point on a slab in our DFT code, with a search for lower electronic states, 2 runs (64 to 75 atoms): 196 to 311 s each on 16 vCPUs (Intel Xeon).", "optB88-vdW single point on a slab in our DFT code, with a search for lower electronic states, 2 runs (64 to 75 atoms): 59 to 75 s each on 16 vCPUs (AMD EPYC).", "RPBE single point on a slab in our DFT code, with a search for lower electronic states, 2 runs (64 to 75 atoms): 36 to 72 s each on 16 vCPUs (AMD EPYC, Intel Xeon).", "searches for saddles and their ends with a learned potential, and not DFT (75 atoms): 19 s on one shared H100.", "rev-vdW-DF2 force constants of an adsorbate by finite differences in our DFT code, 2 runs (75 atoms): 805 to 843 s each on 16 vCPUs (AMD EPYC)."]}